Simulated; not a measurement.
{"formula": "SmIrSb", "space_group": "Pnma", "property": "optical response and colour of a metal", "method": {"name": "r²SCAN", "program": "our DFT code", "known_error": "In our tests on 21 metals, its reflectance near 633 nm missed the measured one by 4 percentage points in the median, but by 19 to 28 in copper, TiN and AuAl₂, and in an earlier test by 38 in VN."}, "notes": ["The spectrum is that of independent particles, without local fields or spin–orbit coupling. The free electrons' damping isn't calculated, but taken as 0.1 eV. The transitions between bands are smeared by 0.1 eV, and their lifetimes, which would smooth peaks and dips, are left out.", "A reflectance is a flat surface's at normal incidence, and the colour is that of its mirror reflection in daylight. They and ε are means over polarisations. The film is free-standing and has that mean ε, and the sunlight is AM1.5G. The sphere is far smaller than the wavelength, and a value for a range is a mean over photon energy.", "The 4f electrons of Sm are held in the core, so every transition from or to them is missing.", "The lowest plasmon is taken as the first energy at which ε₁ rises through zero with an ε₂ under 2, or under 5 if that zero is sharp. The strongest peak of energy loss can lie far higher. Over 8 eV ε₁ often grazes zero, so the plasmon can be many eV wide, and another zero could have counted. Its energy hasn't been tested against measurement.", "The remaining notes are on the crystal's structure and ground state.", "Sm is calculated as trivalent, with its 4f electrons held in the core, so their moment and levels are left out. Its PAW file is pslibrary's, regenerated with an added f projector that was set by agreement with VASP.", "The ground state's values with spin–orbit coupling are our DFT code's without it, plus the changes that VASP finds in r²SCAN, since our DFT code can't add it with our PAW files that hold 4f electrons in the core."], "structure": {"cell": {"a": 7.311, "b": 4.547, "c": 7.912}, "sites": [["Sm", "4c", 0.0139, 0.25, 0.193], ["Ir", "4c", 0.2958, 0.25, 0.9112], ["Sb", "4c", 0.1773, 0.25, 0.588]], "relaxed_in": "r²SCAN", "starting_structure": "a calculated one from the Materials Project"}, "values": {"unscreened_plasma_energy_of_free_electrons_eV": 3.51, "least_unscreened_plasma_energy_over_polarisations_eV": 2.82, "polarisation_of_plasmon_and_onset": "along b", "lowest_plasmon_eV": 16.55, "interband_onset_eV": null, "reflectance_percent": {"450 nm": 41, "550 nm": 39, "633 nm": 43, "650 nm": 44}, "permittivity_at_633_nm": {"ε1": 2.6, "ε2": 13}, "interband_ε2": {"0.5 eV": 42, "0.75 eV": 25, "1 eV": 21, "1.25 eV": 16, "1.5 eV": 15, "2 eV": 12, "3 eV": 13, "5 eV": 10}, "colour_CIELAB": {"L*": 70, "a*": 4, "b*": -1, "C*": 4}, "sunlight_absorbed_by_an_opaque_piece_percent": 51, "daylight_through_a_10_nm_film_percent": 36, "width_of_hyperbolic_range_eV": 0.0, "absorption_of_a_small_sphere_in_water_um2_per_um3": {"400 to 700 nm": 15, "700 to 1350 nm": 7.4}, "mean_interband_ε2_from_800_to_2500_nm": 22}, "ground_state": {"method": "r²SCAN", "program": "our DFT code", "energy_above_hull_meV_per_atom": 0, "magnetic_order_without_4f_moments": "none"}, "notes_on_the_results": {"notes": ["The free electrons' plasma energy is 3.51 eV (2.8 along a, 4.6 along b and 2.8 along c). The plasmon is given for light polarised along b, where the crystal conducts best. That polarisation's ε₁ first rises through zero at 1.55 eV, but with an ε₂ of 12 that is too damped to count as a plasmon. The lowest zero that is sharp, or has little loss, is the plasmon at 16.55 eV.", "For light polarised along b, the ε₂ of the transitions between bands is already over 1 at 0.3 eV, the lowest energy that is looked at, so no onset is given. A clear window, in which it stays under 1 just above the plasmon, is looked for only where the plasmon lies under 5 eV.", "At 633 nm, by axis, ε is −2.3 + 17i along a, 3.2 + 8.6i along b and 6.9 + 13i along c. Depending on the polarisation, it reflects 54% along a, 34% along b and 41% along c, a contrast of 20 points.", "The absorption of a small sphere of it in water has no strong, clear peak between 0.5 and 5 eV, but rises to 38 μm² per μm³ by 5 eV. The sphere's plasmon needs ε₁ near −3.5 and a small ε₂.", "From 0.77 eV to 1.55 eV, ε₁ is negative for one polarisation and positive for another, and that is the widest of several such stretches. But to count as hyperbolic it has to be larger in size than ε₂ in both, and no such range is 0.05 eV wide. Within that stretch it comes nearest at 1.32 eV, where ε is 13 + 19i along a, −7.1 + 15i along b and −1.3 + 13i along c."]}, "run_times": {"this_property": ["Our DFT code, r²SCAN single point with independent-particle optics (12 atoms, 224 k-points, 115 empty bands): 46 min on 4 vCPUs (AMD EPYC)."]}}